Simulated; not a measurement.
{"series": "Reduction of Ir(IV) with only water's ligands, at a net charge of q, to Ir(III), with no proton", "what_changes": "the net charge q, by protons", "about": "These values are gathered from the members' own records, and the series may have further members that aren't given here. A pair of members is compared in the methods that have both. The methods disagree on it if two put it in opposite orders, each by more than any stated margin, and it's otherwise too close to tell if one is within that margin. Signs are counted likewise. A percentage is null where the mean size is within the margin. Agreement between methods doesn't show that they're right.", "quantities": [{"quantity": "standard potential against the hydrogen electrode, in V, with 12 outer waters", "methods_and_checks": ["Single points in def2-TZVPD and SMD water, with any CCSD(T) in a local approximation (DLPNO) and near its basis limit, on B3LYP-D4's structures and vibrations of the lowest forms that a learned potential proposed, at 25 °C. Any CCSD(T) has ωB97M-V's outer waters. All methods share their arrangements, which scatter by about 6 kJ/mol a solute, so small differences between members may be chance. Against 76 potentials that were measured, or follow from measured constants, ωB97M-V's values with 12 outer waters were 0.20 V off on average (34% of their mean size), with a mean error of +0.12. The other methods' average misses were: PBE0-D3(BJ) 0.19, r²SCAN-D4 0.31, CCSD(T) 0.08 (on 12). Between like-charged cases that differ only in the ion or the ligand, the 104 changes were off by 35% of their measured mean size, and 96% of the 83 of 0.2 V or more had the right sign. Within one oxidation state, the 46 changes were off by 14% of their measured mean size, and 100% of the 35 of 0.2 V or more had the right sign. The check of ωB97M-V, whose marks were 0.3 V, 50% and 85%, was passed."], "members": [{"member": "q = +2", "note": "[Ir(OH)₂(H₂O)₄]²⁺ + e⁻ ⇌ [Ir(OH)₂(H₂O)₄]⁺.", "ωB97M-V": 1.07, "PBE0-D3(BJ)": 0.92, "r²SCAN-D4": 0.58}, {"member": "q = +1", "note": "[Ir(OH)₃(H₂O)₃]⁺ + e⁻ ⇌ [Ir(OH)₃(H₂O)₃].", "ωB97M-V": 0.82, "PBE0-D3(BJ)": 0.68, "r²SCAN-D4": 0.36}, {"member": "q = 0", "note": "[Ir(OH)₄(H₂O)₂] + e⁻ ⇌ [Ir(OH)₄(H₂O)₂]⁻.", "ωB97M-V": 0.45, "PBE0-D3(BJ)": 0.32, "r²SCAN-D4": 0.03}, {"member": "q = −1", "note": "[Ir(OH)₅(H₂O)]⁻ + e⁻ ⇌ [Ir(OH)₅(H₂O)]²⁻.", "ωB97M-V": 0.17, "PBE0-D3(BJ)": 0.05, "r²SCAN-D4": -0.24}, {"member": "q = −2", "note": "[Ir(OH)₆]²⁻ + e⁻ ⇌ [Ir(OH)₆]³⁻.", "ωB97M-V": -0.16, "PBE0-D3(BJ)": -0.33, "r²SCAN-D4": -0.59}], "agreement": {"margin": 0.05, "all methods": {"on_each_member's_sign": {"agree": 3, "disagree": 1, "too_close_to_tell": 1}, "on_each_pair's_order": {"agree": 10, "disagree": 0}}, "PBE0-D3(BJ) against ωB97M-V": {"on_each_member's_sign": {"agree": 4, "disagree": 0, "too_close_to_tell": 1}, "on_each_pair's_order": {"agree": 10, "disagree": 0}, "mean_difference": -0.142, "mean_absolute_difference_as_percent_of_the_mean_size": 26.6, "mean_absolute_difference_in_changes_between_members_as_percent_of_their_mean_size": 3.9}, "r²SCAN-D4 against ωB97M-V": {"on_each_member's_sign": {"agree": 3, "disagree": 1, "too_close_to_tell": 1}, "on_each_pair's_order": {"agree": 10, "disagree": 0}, "mean_difference": -0.442, "mean_absolute_difference_as_percent_of_the_mean_size": 82.8, "mean_absolute_difference_in_changes_between_members_as_percent_of_their_mean_size": 6.4}}}, {"quantity": "standard potential against the hydrogen electrode, in V, with no outer waters", "methods_and_checks": ["Single points in def2-TZVPD and SMD water, with any CCSD(T) in a local approximation (DLPNO) and near its basis limit, on B3LYP-D4's structures and vibrations of the lowest forms that a learned potential proposed, at 25 °C. Each species' form was chosen by ωB97M-V, allowing for outer waters, and so needn't be its lowest without them, or in another method. Against 76 potentials that were measured, or follow from measured constants, ωB97M-V's values with no outer waters were 0.47 V off on average (83% of their mean size), with a mean error of +0.43. The other methods' average misses were: PBE0-D3(BJ) 0.36, r²SCAN-D4 0.27, LC-ωPBE-D3(BJ) 0.44, CCSD(T) 0.29 (on 12). Between like-charged cases that differ only in the ion or the ligand, the 104 changes were off by 29% of their measured mean size, and 99% of the 83 of 0.2 V or more had the right sign. Within one oxidation state, the 46 changes were off by 18% of their measured mean size, and 100% of the 35 of 0.2 V or more had the right sign. The check of ωB97M-V, whose marks were 0.3 V, 50% and 85%, was missed."], "members": [{"member": "q = +2", "note": "[Ir(OH)₂(H₂O)₄]²⁺ + e⁻ ⇌ [Ir(OH)₂(H₂O)₄]⁺.", "ωB97M-V": 1.32, "PBE0-D3(BJ)": 0.91, "r²SCAN-D4": 0.62, "LC-ωPBE-D3(BJ)": 1.03}, {"member": "q = +1", "note": "[Ir(OH)₃(H₂O)₃]⁺ + e⁻ ⇌ [Ir(OH)₃(H₂O)₃].", "ωB97M-V": 0.82, "PBE0-D3(BJ)": 0.41, "r²SCAN-D4": 0.14, "LC-ωPBE-D3(BJ)": 0.52}, {"member": "q = 0", "note": "[Ir(OH)₄(H₂O)₂] + e⁻ ⇌ [Ir(OH)₄(H₂O)₂]⁻.", "ωB97M-V": 0.18, "PBE0-D3(BJ)": -0.26, "r²SCAN-D4": -0.52, "LC-ωPBE-D3(BJ)": -0.13}, {"member": "q = −1", "note": "[Ir(OH)₅(H₂O)]⁻ + e⁻ ⇌ [Ir(OH)₅(H₂O)]²⁻.", "ωB97M-V": -0.36, "PBE0-D3(BJ)": -0.8, "r²SCAN-D4": -1.06, "LC-ωPBE-D3(BJ)": -0.68}, {"member": "q = −2", "note": "[Ir(OH)₆]²⁻ + e⁻ ⇌ [Ir(OH)₆]³⁻.", "ωB97M-V": -0.69, "PBE0-D3(BJ)": -1.15, "r²SCAN-D4": -1.38, "LC-ωPBE-D3(BJ)": -1.03}], "agreement": {"margin": 0.05, "all methods": {"on_each_member's_sign": {"agree": 4, "disagree": 1}, "on_each_pair's_order": {"agree": 10, "disagree": 0}}, "PBE0-D3(BJ) against ωB97M-V": {"on_each_member's_sign": {"agree": 4, "disagree": 1}, "on_each_pair's_order": {"agree": 10, "disagree": 0}, "mean_difference": -0.432, "mean_absolute_difference_as_percent_of_the_mean_size": 64.1, "mean_absolute_difference_in_changes_between_members_as_percent_of_their_mean_size": 2.5}, "r²SCAN-D4 against ωB97M-V": {"on_each_member's_sign": {"agree": 4, "disagree": 1}, "on_each_pair's_order": {"agree": 10, "disagree": 0}, "mean_difference": -0.694, "mean_absolute_difference_as_percent_of_the_mean_size": 103.0, "mean_absolute_difference_in_changes_between_members_as_percent_of_their_mean_size": 1.0}, "LC-ωPBE-D3(BJ) against ωB97M-V": {"on_each_member's_sign": {"agree": 4, "disagree": 1}, "on_each_pair's_order": {"agree": 10, "disagree": 0}, "mean_difference": -0.312, "mean_absolute_difference_as_percent_of_the_mean_size": 46.3, "mean_absolute_difference_in_changes_between_members_as_percent_of_their_mean_size": 2.3}}}]}